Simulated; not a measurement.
{"material": "amorphous SiO₂/largely crystalline HfO₂ with an oxide layer of 75% Li and 25% Ca", "family": "dipole layers between amorphous silica and largely crystalline hafnia", "design": {"dopant": "Li", "codopant": "Ca", "share": 25}, "added_cations_1e14_per_cm2": {"Ca": 1.81, "Li": 5.44}, "method": "Learned potentials made this structure. NEP89 quenched the two films, and PET-MAD relaxed them, and then, with every mass set to 25 u, melted the middle of the stack at 5000 K, held it at 3200 K for 4.5 ps, cooled it to 1400 K in 9 ps and then to 100 K, and relaxed it. r²SCAN at 500 eV (PAW, Γ point, dipole correction) then relaxed it for up to 12 steps, towards 0.12 eV/Å. Atoms tagged 0 stayed where the potentials put them, and those tagged 2 moved as one body. The undoped stacks' and crystalline oxides' values were calculated beforehand in the DFT code, with the same PAW files. A threshold shift is the vacuum step of a blank, which is the same stack with a layer of HfO₂, less this stack's.", "check_against_measurements": "This method missed its check: for six elements, differences between mean shifts were 0.32 V off, where 0.25 was allowed and predicting no change gives 0.44. That supports a large change's direction, and not its size. The other quantities are unchecked. No measured shift was compared for Ca. No measured shift was compared for Li.", "limits": "There is no silicon channel, gate metal or fixed charge, and the layer was put at the interface by hand. The potentials have no explicit long-range electrostatics. PET-MAD's energies favour large dipoles more than r²SCAN's do, so it probably exaggerates differences between layers. The slab's free faces can set its gap. The melt's height is fixed by an assumed volume for each oxide, which the added thickness mostly repeats.", "note": "This is one small glass. Its step scatters from glass to glass by 0.6 to 1.2 V, depending on the layer, so only the mean of many is a prediction. A state's shares are as the DFT code divides it among the atoms, and another division would give other shares.", "zero_of_the_shifts": "The blank only adds HfO₂ to HfO₂, which should shift nothing, yet its vacuum step lies 0.26 ± 0.05 V from that of the stack with no layer, for an unknown cause. So the zero of these shifts is unsure by about that much, and those from the blank were mostly more negative than the measured ones.", "threshold_shift_of_all_cells_V": {"mean": -0.872, "standard_error": 0.086, "cells": 127, "mean_from_the_stack_with_no_layer": -0.613}, "r2SCAN": {"vacuum_step_hafnia_less_silica_eV": -0.843, "slab_gap_eV": 4.079, "highest_filled_state_shares": {"O": 0.95, "Si": 0.0, "Hf": 0.05, "Li": 0.0, "Ca": 0.0}, "lowest_empty_state_shares": {"O": 0.4, "Si": 0.0, "Hf": 0.6, "Li": 0.0, "Ca": 0.0}, "threshold_shift_V": -1.101, "largest_force_left_eV_per_angstrom": 0.327, "dopants": {"Ca": {"effective_coordination_number": 4.93, "oxygen_bond_angstrom": 2.389, "share_of_its_oxygens_on_Si": 0.6, "share_of_its_oxygens_on_Hf": 0.7}, "Li": {"effective_coordination_number": 3.39, "oxygen_bond_angstrom": 1.976, "share_of_its_oxygens_on_Si": 0.71, "share_of_its_oxygens_on_Hf": 0.59}}, "Si_O_Si_bridges": 39, "oxygens_on_one_Si": 18, "O_O_bonds": 0}, "structure_from_the_learned_potentials": {"cell_angstrom": [10.5, 10.5, 28.0], "elements": "O O O O O Si Si O Si Si Si Si O O O O O O Si O O O Si O Si Si O Si Si O O O O O O Si O O O O Si O O O O Si Si Si O O O Si Si Si O O O O O O O Si O O O Si O O Si Si O O Hf Hf O Hf Hf O Hf O O O O O Hf O O O O Hf O O Hf Hf Hf Hf Hf O Hf O O Hf Hf O O O O O O O O Hf O O Hf O Hf O O O O O Hf O O Hf O O O O O Hf O O O O Hf O Hf O O O Hf O O O Li Li O Li Li O Ca Li O Ca Li", "tags": "1110001010101101001111000100110001011100111010110101001111011100011100002121211222111211111221211111222121112222222222212111111221222111211212221111111111111", "positions_angstrom": [[9.296, 9.815, 10.632], [1.681, 7.766, 10.24], [6.77, 4.855, 14.619], [3.056, 2.138, 5.382], [9.836, 2.84, 7.675], [6.588, 8.017, 8.631], [7.651, 2.602, 12.788], [6.633, 6.939, 7.427], [3.067, 8.208, 9.532], [5.746, 5.693, 6.939], [5.183, 3.974, 11.353], [9.728, 3.36, 6.12], [10.218, 8.19, 8.794], [3.734, 3.859, 12.051], [7.892, 8.933, 8.477], [2.716, 1.194, 11.537], [4.562, 0.267, 6.549], [6.863, 2.815, 7.615], [5.493, 7.176, 11.241], [2.381, 2.498, 13.693], [4.63, 1.194, 13.707], [6.623, 7.416, 10.089], [1.737, 2.535, 6.215], [1.404, 1.349, 7.292], [3.181, 6.99, 6.795], [0.366, 6.976, 9.67], [0.522, 5.616, 8.624], [4.098, 9.515, 7.416], [8.708, 8.28, 17.768], [2.383, 10.278, 13.633], [2.936, 9.624, 8.567], [5.341, 8.984, 8.305], [10.031, 4.957, 6.245], [0.135, 1.057, 12.112], [1.696, 6.51, 6.394], [1.232, 1.764, 11.198], [4.181, 8.054, 10.698], [10.22, 2.915, 15.343], [3.284, 7.019, 8.429], [5.412, 4.876, 8.301], [2.504, 8.915, 14.53], [0.688, 1.704, 9.699], [5.323, 5.556, 11.155], [1.871, 3.975, 6.984], [1.231, 3.394, 11.45], [6.883, 3.196, 6.02], [0.767, 3.574, 16.387], [2.256, 3.831, 12.699], [3.531, 8.483, 6.293], [2.08, 9.378, 16.04], [0.426, 2.668, 5.26], [3.12, 1.113, 13.16], [5.512, 3.273, 8.415], [0.095, 1.511, 8.247], [6.295, 3.303, 12.291], [7.497, 2.067, 14.336], [10.183, 6.276, 10.933], [9.474, 6.03, 14.098], [6.562, 4.777, 5.89], [5.994, 7.684, 12.64], [8.03, 1.346, 11.813], [9.254, 9.484, 9.033], [9.449, 0.382, 8.149], [4.343, 6.039, 6.215], [8.344, 2.953, 5.412], [9.221, 0.25, 11.989], [5.321, 3.052, 9.995], [9.147, 9.869, 13.309], [0.892, 5.282, 7.085], [4.426, 1.811, 6.173], [4.299, 2.592, 7.596], [5.72, 2.302, 5.325], [7.329, 1.784, 22.31], [0.46, 1.555, 18.915], [2.076, 0.641, 22.73], [8.72, 4.422, 14.824], [3.828, 1.791, 22.31], [5.608, 9.966, 19.186], [7.596, 3.228, 18.538], [2.073, 5.895, 22.738], [0.325, 3.044, 20.731], [9.076, 8.334, 22.679], [4.05, 8.365, 17.84], [4.079, 8.527, 14.659], [3.885, 0.303, 18.489], [5.58, 0.641, 22.733], [5.051, 1.914, 18.613], [4.973, 3.229, 16.217], [1.966, 9.974, 19.08], [7.397, 0.136, 18.605], [9.024, 4.458, 19.203], [0.323, 5.57, 20.923], [3.824, 7.045, 22.307], [0.926, 9.153, 17.496], [9.076, 9.702, 21.201], [5.84, 1.331, 15.419], [5.997, 5.038, 16.468], [8.818, 1.6, 19.124], [0.145, 5.48, 18.42], [9.125, 6.827, 18.235], [9.074, 5.893, 22.74], [0.325, 1.787, 22.311], [5.577, 9.706, 21.205], [7.285, 1.411, 17.059], [5.576, 5.897, 22.737], [4.102, 5.537, 17.475], [9.081, 9.436, 18.969], [4.511, 0.249, 16.594], [7.328, 0.319, 20.912], [5.575, 3.083, 22.685], [9.077, 3.079, 22.693], [2.075, 9.708, 21.201], [2.072, 8.336, 22.673], [0.325, 8.296, 20.72], [7.326, 7.042, 22.31], [0.325, 0.323, 20.915], [9.075, 4.452, 21.218], [7.335, 3.042, 20.731], [5.572, 8.337, 22.679], [0.248, 3.288, 17.926], [3.826, 8.297, 20.721], [7.22, 8.871, 17.465], [3.784, 3.437, 18.106], [1.609, 5.022, 13.446], [0.189, 0.559, 17.268], [5.326, 8.725, 16.242], [2.358, 3.385, 16.439], [7.33, 8.291, 20.723], [3.825, 5.569, 20.924], [6.082, 6.938, 15.961], [3.829, 0.323, 20.917], [5.576, 4.457, 21.215], [2.078, 3.082, 22.685], [1.444, 7.212, 18.229], [2.166, 4.837, 19.103], [0.372, 5.196, 16.419], [0.324, 7.044, 22.307], [9.68, 8.71, 16.533], [3.32, 6.787, 18.769], [9.074, 0.636, 22.731], [6.465, 9.976, 15.07], [7.328, 5.569, 20.924], [2.073, 4.455, 21.214], [3.828, 3.044, 20.728], [2.488, 1.904, 18.646], [8.85, 3.681, 12.883], [10.256, 5.039, 12.585], [6.564, 6.63, 14.039], [5.864, 4.317, 18.784], [0.111, 4.457, 10.16], [0.953, 6.16, 14.754], [1.457, 7.845, 14.02], [9.203, 0.57, 15.361], [5.52, 9.28, 13.453], [7.855, 4.279, 16.835], [10.07, 7.824, 12.892], [3.466, 3.291, 15.068]]}, "structure_after_r2SCAN": {"cell_angstrom": [10.5, 10.5, 28.0], "elements": "O O O O O Si Si O Si Si Si Si O O O O O O Si O O O Si O Si Si O Si Si O O O O O O Si O O O O Si O O O O Si Si Si O O O Si Si Si O O O O O O O Si O O O Si O O Si Si O O Hf Hf O Hf Hf O Hf O O O O O Hf O O O O Hf O O Hf Hf Hf Hf Hf O Hf O O Hf Hf O O O O O O O O Hf O O Hf O Hf O O O O O Hf O O Hf O O O O O Hf O O O O Hf O Hf O O O Hf O O O Li Li O Li Li O Ca Li O Ca Li", "tags": "1110001010101101001111000100110001011100111010110101001111011100011100002121211222111211111221211111222121112222222222212111111221222111211212221111111111111", "positions_angstrom": [[9.121, 9.832, 10.643], [1.675, 7.714, 10.234], [6.453, 4.849, 14.658], [3.056, 2.138, 5.382], [9.836, 2.84, 7.675], [6.588, 8.017, 8.631], [7.206, 2.467, 12.87], [6.633, 6.939, 7.427], [3.043, 8.2, 9.529], [5.746, 5.693, 6.939], [4.998, 3.965, 11.309], [9.728, 3.36, 6.12], [10.221, 8.234, 8.842], [3.421, 3.895, 11.645], [7.892, 8.933, 8.477], [2.332, 1.1, 11.615], [4.562, 0.267, 6.549], [6.863, 2.815, 7.615], [5.45, 7.176, 11.252], [2.459, 2.523, 13.684], [4.378, 0.78, 13.592], [6.587, 7.392, 10.09], [1.737, 2.535, 6.215], [1.404, 1.349, 7.292], [3.181, 6.99, 6.795], [0.335, 6.972, 9.682], [0.522, 5.616, 8.624], [4.098, 9.515, 7.416], [8.16, 8.105, 17.774], [1.886, 10.383, 13.853], [2.936, 9.624, 8.567], [5.341, 8.984, 8.305], [10.031, 4.957, 6.245], [-0.288, 1.162, 12.118], [1.696, 6.51, 6.394], [0.908, 1.8, 11.299], [4.156, 8.056, 10.69], [9.761, 2.734, 15.309], [3.284, 7.019, 8.429], [5.412, 4.876, 8.301], [2.005, 8.854, 14.448], [0.577, 1.83, 9.73], [5.281, 5.545, 11.225], [1.871, 3.975, 6.984], [0.918, 3.425, 11.679], [6.883, 3.196, 6.02], [0.251, 3.381, 16.404], [2.2, 3.826, 12.698], [3.531, 8.483, 6.293], [1.507, 8.992, 16.002], [0.426, 2.668, 5.26], [2.839, 1.0, 13.207], [5.512, 3.273, 8.415], [0.095, 1.511, 8.247], [5.832, 3.192, 12.43], [7.012, 1.902, 14.391], [10.079, 6.256, 10.892], [9.304, 5.834, 14.012], [6.562, 4.777, 5.89], [5.907, 7.718, 12.658], [7.604, 1.249, 11.839], [9.227, 9.504, 9.054], [9.449, 0.382, 8.149], [4.343, 6.039, 6.215], [8.344, 2.953, 5.412], [8.877, 0.241, 12.002], [5.36, 3.053, 9.989], [8.792, 9.824, 13.292], [0.892, 5.282, 7.085], [4.426, 1.811, 6.173], [4.299, 2.592, 7.596], [5.72, 2.302, 5.325], [6.791, 1.616, 22.309], [-0.073, 1.346, 18.914], [1.538, 0.473, 22.728], [8.37, 4.359, 14.855], [3.29, 1.623, 22.309], [5.055, 9.856, 19.185], [7.096, 3.056, 18.527], [1.535, 5.727, 22.736], [-0.213, 2.876, 20.73], [8.538, 8.166, 22.678], [3.51, 8.236, 17.845], [3.592, 8.483, 14.562], [3.325, 0.165, 18.472], [5.042, 0.473, 22.732], [4.469, 1.791, 18.536], [4.48, 3.179, 16.103], [1.406, 9.809, 19.064], [6.862, -0.04, 18.613], [8.508, 4.293, 19.212], [-0.215, 5.402, 20.922], [3.285, 6.877, 22.306], [0.368, 8.946, 17.486], [8.538, 9.534, 21.2], [5.312, 1.219, 15.453], [5.544, 4.889, 16.491], [8.295, 1.403, 19.138], [-0.379, 5.293, 18.423], [8.602, 6.65, 18.215], [8.535, 5.725, 22.739], [-0.213, 1.619, 22.309], [5.039, 9.538, 21.204], [6.732, 1.267, 17.104], [5.037, 5.729, 22.736], [3.585, 5.386, 17.496], [8.569, 9.26, 18.956], [3.928, 0.12, 16.558], [6.79, 0.151, 20.911], [5.037, 2.915, 22.684], [8.539, 2.911, 22.692], [1.537, 9.54, 21.2], [1.534, 8.168, 22.672], [-0.213, 8.128, 20.719], [6.788, 6.874, 22.308], [-0.213, 0.155, 20.914], [8.537, 4.284, 21.217], [6.797, 2.874, 20.73], [5.034, 8.169, 22.678], [-0.289, 3.088, 17.925], [3.288, 8.129, 20.72], [6.655, 8.665, 17.526], [3.22, 3.305, 18.1], [1.833, 4.967, 13.704], [-0.309, 0.374, 17.241], [4.768, 8.61, 16.214], [1.845, 3.22, 16.468], [6.792, 8.123, 20.722], [3.287, 5.401, 20.923], [5.418, 6.79, 15.938], [3.291, 0.155, 20.916], [5.038, 4.289, 21.214], [1.54, 2.914, 22.684], [0.91, 7.028, 18.242], [1.63, 4.665, 19.102], [-0.175, 5.001, 16.409], [-0.214, 6.876, 22.306], [9.108, 8.541, 16.521], [2.803, 6.653, 18.762], [8.536, 0.468, 22.73], [6.034, 9.86, 15.2], [6.79, 5.401, 20.922], [1.535, 4.287, 21.213], [3.29, 2.876, 20.727], [1.934, 1.754, 18.67], [8.411, 3.538, 12.954], [10.015, 4.78, 12.607], [5.953, 6.542, 14.092], [5.379, 4.16, 18.749], [0.019, 4.452, 10.123], [0.666, 6.142, 14.628], [1.014, 7.85, 13.725], [8.648, 0.371, 15.384], [5.195, 9.345, 13.444], [7.405, 4.093, 16.84], [9.507, 7.703, 12.815], [2.845, 3.813, 15.098]]}, "run_times": ["melt and quench of 2 cells with the learned potential PET-MAD, 64 runs (157 atoms): 1,968 to 5,883 s each on 4 vCPUs (AMD EPYC, Intel Xeon).", "r²SCAN relaxation, 127 runs (157 atoms): 94 to 970 s each on 16 vCPUs (AMD EPYC, Intel Xeon).", "HSE06 single point, 4 runs (157 atoms): 369 to 795 s each on 16 vCPUs (AMD EPYC, Intel Xeon)."]}